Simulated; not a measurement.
{"formula": "TaCo2", "space_group": "Fd-3m", "property": "relaxed structure and ground state", "method": {"name": "r²SCAN+D4", "program": "dft", "in_general": "The crystal is relaxed with density functional theory in a plane-wave PAW code, using r²SCAN+D4, with spin. That is r²SCAN, a meta-GGA functional, with the D4 correction for dispersion forces. DFT starts from a learned potential's guess (PET-MAD or PET-OMat) where that lies near the starting structure, and from the starting structure too where the guess goes far. A few collinear magnetic orders are tried wherever a moment survives, and the relaxation keeps the starting symmetry unless such an order lowers it. All this is at 0 K, for perfectly ordered crystals, without zero-point energy, spin–orbit coupling or a Hubbard U. D4 adds an attraction between pairs of atoms, whose strength goes by their elements, their numbers of neighbours and their estimated charges, and a term for triples. For many elements the pairs' strength can change abruptly with the number of neighbours, which put steps of up to 40 meV per atom in the energies of their measured crystals as we scaled the cells. Such steps turned up with Be, Na, Mg, K, Ca, Cr, Mn, Fe, Co, Ni, Rb, Sr, Tc, Ru, Pd, In, Sn, Cs, Ba, Eu, Re, Os, Tl and Pb, though seldom with some of them. Smaller ones, of up to about 7 meV per atom, also turned up with some of the other elements, most often Mo and W.", "caveats": ["In our tests, without D4, r²SCAN made most magnetic metals' net moments too large, a few by over half. A weak moment can be several times too large, and even a large one may not be real.", "r²SCAN puts the magnetic metals Cr, Fe and Co too low in energy beside many of their compounds, so one that has been made can seem unstable, most of all where that element is among its competing phases. In our tests, the formation energies of CoSb, Co₂P, Zr₂Co, HfCo₂, FeGe, FeSi and Cr₃Si lay about 0.1 to 0.2 eV per atom above measured ones, but those of Pt's alloys with Cr or Fe (CrPt₃, FePt, FePt₃ and Fe₃Pt) lay about as far below."]}, "notes": ["r²SCAN puts the magnetic metals Cr, Fe and Co too low in energy beside many of their compounds, so one that has been made can seem unstable, most of all where that element is among its competing phases. In our tests, the formation energies of CoSb, Co₂P, Zr₂Co, HfCo₂, FeGe, FeSi and Cr₃Si lay about 0.1 to 0.2 eV per atom above measured ones, but those of Pt's alloys with Cr or Fe (CrPt₃, FePt, FePt₃ and Fe₃Pt) lay about as far below.", "In our tests, without D4, r²SCAN made most magnetic metals' net moments too large, a few by over half. A weak moment can be several times too large, and even a large one may not be real.", "The dispersion term of r²SCAN+D4 can change abruptly with an atom's number of neighbours. As we scaled measured crystals' cells, this put steps of up to 9 meV per atom in the energies of some with Co. We didn't check this crystal or its elements' references for such a step. One could make its cell and energy wrong."], "structure": {"origin_choice": 2, "cell": {"a": 6.741}, "sites": [["Ta", "8a", 0.125, 0.125, 0.125], ["Co", "16d", 0.5, 0.5, 0.5]], "relaxed_in": "r²SCAN+D4", "starting_structure": "a measured one from the Crystallography Open Database", "before_relaxation": {"space_group": "Fd-3m", "origin_choice": 2, "cell": {"a": 6.71}, "sites": [["Ta", "8a", 0.125, 0.125, 0.125], ["Co", "16d", 0.5, 0.5, 0.5]]}}, "values": {"volume_Å3_per_atom": 12.76, "density_g_per_cm3": 12.96, "formation_energy_eV_per_atom": -0.099, "band_gap_eV": 0.0, "magnetic_order": "ferromagnetic", "net_spin_moment_μB_per_formula_unit": 3.11, "largest_atomic_spin_moment_μB": 1.51}, "measured": ["Measured at an unlisted temperature: a = 6.710 Å (Dopovidi Akademii Nauk Ukrains'koi RSR, Seriya A: Fiziko-Tekhnichni ta Matematichni Nauki, page 852, 1971; COD 1525074). The relaxed volume is 1.4% larger."], "notes_on_the_results": {"notes": ["Relaxed TaCo₂: space group Fd-3m, 6 atoms in the primitive cell, 12.76 Å³ per atom, 12.96 g/cm³", "Neighbours: Ta has 12 Co at 2.79 Å and 4 Ta at 2.92 Å. Co has 6 Co at 2.38 Å and 6 Ta at 2.79 Å [icosahedron].", "Formation energy: −0.099 eV per atom, from bcc Ta (space group Im-3m) and ferromagnetic fcc Co (space group Fm-3m; r²SCAN+D4 puts this form 26 meV per atom lower than hcp Co).", "Magnetism: ferromagnetic, with a net moment of 3.11 μB per formula unit (μ₀M = 0.948 T). The moments within atomic spheres, whose radii are about 0.4 of each atom's shortest bond and so grow with it, are Ta 0.23, Co 1.51 μB.", "This is the lowest state found from six collinear starts. On the structure relaxed from parallel spins, rougher runs with fewer k-points give the states these energies in meV per Co, by the share of Co–Co pairs that are opposed: parallel, 0; 1/4 at 2.38 Å and half at 4.13 Å, +60; 2/3 at 2.38 Å and 2/3 at 4.13 Å (1.2 μB on Co), +67; 2/3 at 2.38 Å and 1/3 at 4.13 Å (1.2 μB on Co), +70. With each relaxed and with the full k-points, the best other state lies 34 meV per Co higher. The list leaves out further states, from +90 up.", "Band gap (r²SCAN+D4): none, so it is a metal. The density of states at the Fermi level, averaged over about 0.1 eV, is 0.68 per eV per atom. Its spin polarisation is 29%, in favour of the majority spin."]}, "run_times": {"this_calculation": ["r²SCAN+D4 single point, 10 runs: from 8 s (6 atoms, 432 k-points, light settings) to 49 s (12 atoms, 256 k-points, spin-polarised, light settings) on 4 vCPUs, summing to 4.5 min.", "r²SCAN+D4 single point (12 atoms, 784 k-points, spin-polarised): 18 s on 16 vCPUs (AMD EPYC).", "r²SCAN+D4 relaxation (6 atoms, 8×8×8 k-mesh, spin-polarised, 4 steps): 19 s on 4 vCPUs (Intel Xeon).", "r²SCAN+D4 relaxation, 2 runs (spin-polarised, 7 steps): 9 s (6 atoms, 8×8×8 k-mesh) and 30 s (12 atoms, 256 k-points) on 16 vCPUs.", "r²SCAN+D4 single point with band energies (6 atoms, 11×11×11 k-mesh, bands at 108 k-points, spin-polarised): 26 s on 4 vCPUs (Intel Xeon).", "Together these used 36 vCPU-minutes."]}}